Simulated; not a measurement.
{"formula": "MnNiP", "space_group": "P-62m", "property": "surface energy and work function", "of": {"face": "(1 0 -1 0)", "termination": "Mn, with P at 0.35 Å beneath it as cut"}, "method": {"name": "r²SCAN on a slab", "program": "dft", "known_error": "In our r²SCAN tests on four faces of Fe and Ni, work functions were 0.25 to 1.0 eV too low, and Fe's mean surface energy matched measurement; other magnets' are untested."}, "notes": ["The slab was started in the crystal's magnetic order, and no other was tried at the face.", "The surface stress is rough: in our test on one face of a metal, it went from 0.8 to 1.9 N/m with the mesh and the thickness.", "The moments are sizes, for each element's outermost atoms, however deep those lie. Each is within a sphere whose radius is about 0.4 of its atom's shortest bond, so a change in that bond at the face changes the value by that alone.", "The cut breaks 19.3 Mn–Ni (2.68 Å), 19.3 Mn–P (2.51 Å) and 9.7 Ni–P (2.24 Å) bonds per nm², for the two new faces together.", "The slab is bare and stoichiometric. A learned potential (PET-OMat) chose its cut and starting positions, from which r²SCAN relaxed it. A reconstruction may have been missed, and no other thickness was tried.", "The remaining notes are on the crystal's structure and ground state.", "A non-collinear magnetic order, of which none was calculated, may be lower.", "r²SCAN can give a metal moments that are too large, or that the real one lacks, and can choose the wrong order.", "r²SCAN's large moments on Mn made several metals' volumes over 5% too large in our tests."], "structure": {"cell": {"a": 5.911, "c": 3.504}, "sites": [["Mn", "3f", 0.4011, 0, 0], ["Ni", "3g", 0.7453, 0, 0.5], ["P", "1a", 0, 0, 0], ["P", "2d", "1/3", "2/3", 0.5]], "relaxed_in": "r²SCAN", "starting_structure": "a calculated one from the Materials Project", "slab": {"atoms": 36, "thickness_A": 10.2, "surface_cell": {"a": 5.91, "b": 7.01, "gamma": 90.0}}}, "values": {"surface_energy_J_per_m2": 1.5, "work_function_eV": 4.22, "tensile_surface_stress_averaged_over_directions_N_per_m": 1.9, "outer_atoms_move_out_from_slab_middle_A": {"Mn": 0.01}, "moment_within_spheres_of_topmost_atoms_μB": {"Mn": 3.81}, "their_moment_within_spheres_in_the_crystal_μB": {"Mn": 3.24}}, "ground_state": {"method": "r²SCAN", "program": "dft", "energy_above_hull_meV_per_atom": 0, "magnetic_order": "antiferromagnetic"}, "run_times": {"this_property": ["The learned potential PET-OMat, first guess at the structure, which DFT may not use (18 atoms): 9 s on 4 vCPUs (AMD EPYC).", "The learned potential PET-OMat, screening and relaxations of candidate slabs, 4 runs: from 45 s (at most 96 atoms, 1 face) to 2.2 min (at most 96 atoms, 6 faces) on 16 vCPUs (AMD EPYC), summing to 6.4 min.", "r²SCAN relaxation in a fixed cell, 3 runs (spin-polarised, cell with vacuum): from 74 s (36 atoms, 49 k-points, 6 steps) to 7.2 min (90 atoms, 16 k-points, 5 steps) on 16 vCPUs (AMD EPYC), summing to 11 min.", "r²SCAN single point, 6 runs (spin-polarised): from 46 s (18 atoms, 10×10×10 k-mesh) to 5.0 min (90 atoms, 36 k-points, cell with vacuum) on 16 vCPUs (AMD EPYC), summing to 15 min.", "Together these used 8.5 vCPU-hours.", "These runs were for 3 cuts of its faces together."]}}